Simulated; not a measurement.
{"formula": "CuNbO3", "space_group": "P2_1/c", "property": "Seebeck coefficient against doping and temperature", "of": {"carriers": "electrons"}, "method": {"name": "Boltzmann equation at a constant relaxation time, on r²SCAN's bands with spin–orbit coupling", "program": "The DFT code and BoltzTraP2 26.3.1", "known_error": "In our tests on 18 doped crystals with gaps under 1 eV in r²SCAN, it missed 76 measured coefficients by 24 μV/K in the median, and nine in ten by under 100."}, "notes": ["BoltzTraP2 interpolated the bands from 255 k-points that symmetry leaves distinct, and misses further points near the edges by about 1 meV.", "Each mass is that of one parabolic band with as many electrons and the same conductivity or Seebeck coefficient. Those are of the electrons alone, and count the undoped crystal's own among them.", "The values without an axis are for grains of all orientations side by side. In so low a symmetry the axes are the conductivity's principal ones, which are found anew at each doping and temperature.", "While one sign of carrier conducts, the coefficient depends on how the relaxation time changes with energy, and not on its length. The second set of values has scattering in proportion to the density of states, which in doped crystals missed measurements by more, nearly always falling short, and sometimes had the wrong sign.", "Doping only moves the Fermi level in the static crystal's bands, which is crude at 10²¹ per cm³. Phonon drag and polarons are left out, and whether the crystal can be so doped or so heated isn't calculated.", "The remaining notes are on the crystal's structure and ground state.", "A real form can lie above another if it is made at high pressure or temperature. DFT can also misrank two forms, as r²SCAN puts rutile above anatase, and hcp Co above bcc.", "r²SCAN binds monovalent Cu in oxides too weakly against divalent Cu and the metal, by about 0.1 eV for each Cu atom in our test against measurement. So it makes Cu₂O unstable against CuO and Cu, though the real one is stable.", "r²SCAN puts Cu's and Ag's filled d levels too high, so such a compound's gap is typically 0.8 to 1.5 eV too narrow, and can close."], "caution": "Some of these results are doubtful; see the notes after them.", "structure": {"cell": {"a": 5.65, "b": 5.115, "c": 7.685, "beta": 95.34}, "sites": [["Cu", "4e", 0.2401, 0.2302, 0.0026], ["Nb", "4e", 0.2584, 0.7321, 0.2815], ["O", "4e", 0.0527, 0.0646, 0.8079], ["O", "4e", 0.2469, 0.6215, 0.0056], ["O", "4e", 0.437, 0.0549, 0.1917]], "relaxed_in": "r²SCAN", "starting_structure": "a calculated one from the Open Quantum Materials Database"}, "values": {"net_doping_per_cm3": [1e+18, 1e+19, 1e+20, 1e+21], "seebeck_coefficient_microvolt_per_K": {"300 K": [-552, -356, -176, -82], "600 K": [-663, -483, -293, -140], "900 K": [-446, -493, -358, -181]}, "seebeck_coefficient_with_scattering_by_density_of_states_microvolt_per_K": {"300 K": [-493, -298, -117, -27], "600 K": [-580, -387, -196, -64], "900 K": [-470, -428, -261, -105]}, "seebeck_coefficient_by_axis_microvolt_per_K": {"best conducting": {"300 K": [-550, -353, -171, -78], "600 K": [-660, -473, -284, -138], "900 K": [-498, -504, -353, -180]}, "second": {"300 K": [-550, -354, -173, -73], "600 K": [-646, -472, -282, -130], "900 K": [-371, -461, -346, -171]}, "third": {"300 K": [-570, -375, -205, -104], "600 K": [-712, -534, -342, -162], "900 K": [-485, -530, -391, -198]}}, "conductivity_over_relaxation_time_1e18_per_ohm_m_s": {"300 K": [0.023, 0.23, 2.4, 23], "600 K": [0.024, 0.23, 2.3, 22], "900 K": [0.16, 0.28, 2.2, 21]}, "conductivity_over_relaxation_time_by_axis_1e18_per_ohm_m_s": {"best conducting": {"300 K": [0.034, 0.34, 3.4, 30], "600 K": [0.033, 0.31, 3.1, 28], "900 K": [0.19, 0.37, 2.8, 26]}, "second": {"300 K": [0.028, 0.28, 2.8, 25], "600 K": [0.028, 0.27, 2.6, 23], "900 K": [0.18, 0.32, 2.4, 21]}, "third": {"300 K": [0.0081, 0.081, 0.85, 14], "600 K": [0.012, 0.11, 1.2, 14], "900 K": [0.091, 0.17, 1.3, 14]}}, "undoped_seebeck_coefficient_microvolt_per_K": {"600 K": -500, "900 K": -429}, "undoped_seebeck_coefficient_with_scattering_by_density_of_states_microvolt_per_K": {"600 K": -681, "900 K": -474}, "undoped_seebeck_coefficient_by_axis_microvolt_per_K": {"best conducting": {"600 K": -375, "900 K": -490}, "second": {"600 K": -623, "900 K": -345}, "third": {"600 K": -508, "900 K": -468}}, "undoped_conductivity_over_relaxation_time_1e18_per_ohm_m_s": {"600 K": 0.0056, "900 K": 0.15}, "undoped_conductivity_over_relaxation_time_by_axis_1e18_per_ohm_m_s": {"best conducting": {"600 K": 0.0071, "900 K": 0.18}, "second": {"600 K": 0.007, "900 K": 0.17}, "third": {"600 K": 0.0027, "900 K": 0.085}}, "undoped_carriers_of_each_sign_per_cm3": {"600 K": 2e+17, "900 K": 5.8e+18}, "fermi_level_above_the_conduction_band_bottom_eV": {"300 K": [-0.1, -0.04, 0.04, 0.18], "600 K": [-0.26, -0.14, -0.01, 0.16], "900 K": [-0.31, -0.26, -0.09, 0.13]}, "conductivity_mass_in_electron_masses": {"300 K": [1.2, 1.2, 1.2, 1.2], "600 K": [1.2, 1.2, 1.2, 1.3], "900 K": [1.3, 1.3, 1.3, 1.4]}, "seebeck_mass_in_electron_masses": {"300 K": [1.6, 1.6, 1.7, 2.8], "600 K": [2.1, 2.1, 2.2, 2.8], "900 K": [2.5, 2.5, 2.5, 2.7]}, "highest_power_factor_over_relaxation_time_1e10_W_per_m_K2_s": {"300 K": 15, "600 K": 43, "900 K": 67}, "doping_at_that_power_factor_per_cm3": {"300 K": 1e+21, "600 K": 1e+21, "900 K": 1e+21}, "seebeck_coefficient_at_that_power_factor_microvolt_per_K": {"300 K": -82, "600 K": -140, "900 K": -181}, "with_a_coefficient_of_at_least_100_microvolt_per_K": {"highest_power_factor_over_relaxation_time_1e10_W_per_m_K2_s": {"300 K": 13}, "doping_at_that_power_factor_per_cm3": {"300 K": 6e+20}, "seebeck_coefficient_at_that_power_factor_microvolt_per_K": {"300 K": -101}}, "gap_of_these_bands_eV": 0.81}, "ground_state": {"method": "r²SCAN", "program": "dft", "energy_above_hull_meV_per_atom": 73, "magnetic_order": "none"}, "notes_on_the_results": {"notes": ["The undoped crystal's own electrons and holes change the coefficient by 10 μV/K or more up to 10¹⁸ per cm³ at 600 K and up to 10¹⁹ at 900 K, and the second set's often at heavier doping and lower temperature too. Those values hang on the gap, and on giving electrons and holes the same relaxation time. r²SCAN usually makes a gap too narrow. HSE06 gives these bands a gap of 1.80 eV.", "The bands have a gap of 0.81 eV, against a gap of 0.82 eV without spin–orbit coupling.", "Within 0.3 eV of their bottom, the conduction bands have minima at Γ (one valley) and at the zone-boundary point k = (0.5, 0.5, 0) (one valley, shared by 2 bands, 0.12 eV higher). Here k is in the reciprocal axes of the conventional cell. Valleys with a barrier of under 15 meV between them count as one.", "The undoped values hang on the gap, and the coefficient above all on the assumption that electrons and holes have the same relaxation time. At 300 K the gap is too wide for the sums to give them.", "The highest power factor is sought among the dopings of 10¹⁷ to 10²¹ per cm³ that give the coefficient the carriers' own sign, and leave the Fermi level within 0.5 eV of the gap. At 300, 600 and 900 K it is still rising at one of those limits. At 300 K its coefficient is under 100 μV/K in size, so the carriers' own conduction of heat would leave a poor thermoelectric.", "The remaining notes are on the crystal's structure and ground state.", "Another structure of this formula, a measured one (COD 1530352) in space group C2/m, lies 41 meV per atom below the crystal."]}, "run_times": {"this_property": ["r²SCAN+SOC single point with band energies, 4 runs (20 atoms, 80 k-points): from 21 s (bands at 7 k-points) to 1.7 min (bands at 117 k-points) on 16 vCPUs (Intel Xeon), summing to 5.2 min.", "BoltzTraP2, band interpolation and Boltzmann transport (20 atoms, 25 bands, 255 irreducible k-points): 9 s on 4 vCPUs (AMD EPYC).", "BoltzTraP2, band interpolation and search for valleys (20 atoms, 25 bands, 255 irreducible k-points): 5 s on 4 vCPUs (AMD EPYC).", "Together these used 84 vCPU-minutes."]}}